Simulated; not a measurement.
{"formula": "BaPtBiAs", "space_group": "Cmcm", "property": "relaxed structure and formation energy", "method": {"name": "r²SCAN+rVV10", "program": "dft"}, "notes": ["A learned potential took the relaxation's first steps, and DFT finished it. No distortion of lower symmetry was looked for, except any that an order of spins or orbitals brings, so the crystal may be unstable against one.", "The values with spin–orbit coupling rest on a further run, with no atom moved. All the others leave it out. In our tests on four compounds of Pb, formation energies lay 0.12 eV per atom below measured enthalpies on average without the coupling, and 0.03 below with it.", "The hull is built from a list of measured and predicted phases of these elements, in the same method. Most of those were relaxed by a learned potential and then loosely by DFT, which in a few left the potential's cell as it was.", "In our tests the cohesive energies of 22 transition metals missed by 0.4 eV per atom on average, and a compound carries its elements' errors in proportion.", "Without spin–orbit coupling, which lowers free atoms of Tl, Pb, Bi and Po, the cohesive energy is too high.", "The states at the Fermi level are averaged over about 0.1 eV.", "The formation energy is relative to bcc Ba, fcc Pt, rhombohedral Bi and grey As.", "Our list of phases has no other structure of this formula, so none was compared."], "structure": {"cell": {"a": 4.847, "b": 18.137, "c": 4.824}, "sites": [["Ba", "4c", 0, 0.0964, 0.25], ["Pt", "4c", 0, 0.3312, 0.25], ["Bi", "4c", 0, 0.7508, 0.25], ["As", "4c", 0, 0.4664, 0.25]], "relaxed_in": "r²SCAN+rVV10", "before_relaxation": {"source": "a calculated one, made by putting other elements into a structure from the Materials Project or the Crystallography Open Database and relaxing it with the learned potential PET-OMat", "space_group": "Cmcm", "cell": {"a": 4.875, "b": 18.683, "c": 4.871}, "sites": [["Ba", "4c", 0, 0.0952, 0.25], ["Pt", "4c", 0, 0.3309, 0.25], ["Bi", "4c", 0, 0.7495, 0.25], ["As", "4c", 0, 0.4623, 0.25]]}}, "values": {"formation_energy_eV_per_atom": -0.853, "energy_above_hull_meV_per_atom": 39, "cohesive_energy_eV_per_atom": 4.34, "band_gap_eV": 0.0, "states_at_fermi_level_per_eV_per_atom": 0.38, "unenhanced_sommerfeld_coefficient_mJ_per_K2_per_mol_of_atoms": 0.89, "density_g_per_cm3": 9.65, "volume_Å3_per_atom": 26.5, "magnetic_order": "none", "formation_energy_with_spin_orbit_eV_per_atom": -0.814, "band_gap_with_spin_orbit_eV": 0.0, "states_at_fermi_level_with_spin_orbit_per_eV_per_atom": 0.37, "dimensions_of_bonding": 3, "is_polar": false, "nearest_neighbours_Å": {"Pt–As": 2.45, "Pt–Bi": 2.83, "Ba–As": 3.38}, "neighbours": {"Ba": "6 As (2 at 3.38 and 4 at 3.60 Å), 4 Pt at 3.66 Å and 4 Bi (2 at 3.67 and 2 at 3.70 Å)", "Pt": "1 As at 2.45 Å and 4 Bi at 2.83 Å", "Bi": "4 Pt at 2.83 Å, 4 Bi at 3.42 Å and 4 Ba (2 at 3.67 and 2 at 3.70 Å) [distorted cuboctahedron]", "As": "1 Pt at 2.45 Å, 2 As at 2.70 Å and 6 Ba (2 at 3.38 and 4 at 3.60 Å)"}, "lowest_mixture_of_other_formulas": [{"formula": "BaPtAs", "space_group": "P2_13", "share_of_atoms": 0.3, "formation_energy_eV_per_atom": -1.148, "structure_is_from": "the Materials Project"}, {"formula": "BaPt4As6", "space_group": "C2/c", "share_of_atoms": 0.275, "formation_energy_eV_per_atom": -0.772, "structure_is_from": "the Materials Project"}, {"formula": "BaBi2", "space_group": "P2_1/m", "share_of_atoms": 0.225, "formation_energy_eV_per_atom": -0.817, "structure_is_by_analogy": true}, {"formula": "BaPtBi2", "space_group": "Cmcm", "share_of_atoms": 0.2, "formation_energy_eV_per_atom": -0.758, "structure_is_by_analogy": true}], "energy_above_that_mixture_meV_per_atom": 39}, "notes_on_the_results": {"notes": ["Through its 6 As, Ba shares faces with 4 Ba, edges with 6 Ba, and corners with 4 Ba (Ba–As–Ba 143°). That count leaves out Pt and Bi.", "No lower state came from starting with parallel or opposed spins."], "on_the_method": {"known_error": "On compounds with a large volume per atom in our tests, it missed measured formation enthalpies by 0.06 eV per atom and volumes by 1.7% on average. Its competing phases and elements may have used any of our builds. Put on one zero, their energies agreed within 0.13 meV per atom in nine of ten, but about one magnetic run in fifty ended in another state."}}, "run_times": {"relaxation_and_ground_state": ["r²SCAN+rVV10 single point, 7 runs (8 atoms): from 8 s (48 k-points, spin-polarised) to 28 s (168 k-points, spin-polarised, light settings) on 4 vCPUs, summing to 2.0 min.", "r²SCAN+rVV10 single point, 5 runs: from 10 s (8 atoms, 448 k-points) to 16 s (16 atoms, 96 k-points, spin-polarised, light settings) on 16 vCPUs (AMD EPYC), summing to 65 s.", "r²SCAN+rVV10 relaxation, 2 runs (8 atoms): 10 s (160 k-points, 6 steps) and 19 s (448 k-points, 7 steps) on 16 vCPUs (AMD EPYC).", "r²SCAN+rVV10 single point with band energies (8 atoms, 224 k-points, bands at 200 k-points): 12 s on 16 vCPUs (AMD EPYC).", "r²SCAN+rVV10 single point with density of states (8 atoms, 100 k-points, 800-point k-mesh for the density of states): 17 s on 16 vCPUs (AMD EPYC).", "r²SCAN+rVV10+SOC single point with density of states (8 atoms, 100 k-points, 800-point k-mesh for the density of states): 35 s on 16 vCPUs (AMD EPYC).", "Together these used 50 vCPU-minutes."]}}